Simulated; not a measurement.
{"formula": "TlMnPaO6", "space_group": "P312", "property": "band gap", "method": {"name": "HSE06, without phonons or spin–orbit coupling, but for the values that name the coupling", "program": "dft", "known_error": "In our tests on 44 magnetic insulators of 3d metals, HSE06 missed the measured gap, mostly an edge of absorption, by 0.7 eV on average, and was usually too wide."}, "notes": ["Whether the gap is direct is judged in the zone of the magnetic cell, which is twice as large as the crystal's primitive cell and folds its bands.", "Excitations within a partly filled d shell can absorb light far below this gap.", "That is with the moments along c, and is only an estimate, since a magnet's band edges may be other states in the two methods.", "The remaining notes are on the crystal's structure and ground state.", "Few compounds of Pa have been made, so a missing competing phase is likelier than usual.", "r²SCAN can choose the wrong magnetic order, or give one to a crystal that really has none."], "values": {"band_gap_eV": 3.33, "gap_type": "indirect", "least_direct_gap_eV": 3.46, "band_gap_with_spin_orbit_eV": 3.18}, "structure": {"cell": {"a": 5.275, "c": 4.743}, "sites": [["Tl", "1a", 0, 0, 0], ["Mn", "1c", "1/3", "2/3", 0], ["Pa", "1f", "2/3", "1/3", 0.5], ["O", "6l", 0.0284, 0.3799, 0.2336]], "relaxed_in": "r²SCAN", "starting_structure": "a calculated one from the Alexandria database"}, "ground_state": {"method": "r²SCAN", "program": "dft", "energy_above_hull_meV_per_atom": 116, "band_gap_eV": 2.33, "band_gap_with_spin_orbit_eV": 2.18, "magnetic_order": "antiferromagnetic"}, "notes_on_the_results": {"notes": ["The gap with spin–orbit coupling is HSE06's, less the 0.15 eV that the coupling takes from the gap in r²SCAN on this structure."]}, "run_times": {"this_property": ["HSE06 single point with band energies (18 atoms, 36 k-points, bands at 10 k-points, spin-polarised): 4.6 min on 16 vCPUs (Intel Xeon)."]}}